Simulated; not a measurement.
{"step": "CH2CCHCCH* → CH2CCHCC* + H*", "face": "η₂-CuAl(001)", "about": "Part of a network of reactions for the thermal atomic layer deposition of CuAl on itself. The slab was cut from the crystal at rev-vdW-DF2's lattice (a = 12.064, b = 4.085, c = 6.914 Å), and is 11.3 Å thick, with its lowest 70% of atoms held and Al and Cu outermost. That cell is monoclinic, with β = 124.9°. In rev-vdW-DF2 it had the lowest surface energy of 43 endings of 6 low-index faces that aren't polar, each in its smallest cell, at chemical potentials midway between those of the film's equilibria with its two neighbouring solids. In rev-vdW-DF2's tests of this slab with Cl, CO and an adatom, a finer k-mesh than the energies' moved an energy of adsorption by up to 0.02 eV (1.6%), a wider cell (where the site was the same) by 0.01 eV (1.1%), and more held layers by 0.05 eV (3.6%), where the percentages are of those energies' mean size. The film is taken to be this form of the crystal, though it may grow in another, or be amorphous.", "method": "Plane-wave PAW DFT in our DFT code. rev-vdW-DF2 made the structures and vibrations, from starts that learned potentials proposed, and r²SCAN+rVV10, optB88-vdW and RPBE are single points on those structures. optB88-vdW is close kin to rev-vdW-DF2, so their agreement shows little, and RPBE has no dispersion, so it binds large fragments too weakly. A star marks what is adsorbed. Each fragment is alone in its cell on a clean face, where a film that grows is crowded and rough. Energies are electronic, with no zero-point energy unless they say so. The slab is Al60Cu55, with its lowest 80 atoms held, in a cell of 1.23 nm² by 27.5 Å, with a dipole correction. Its k-mesh is 2×2 shifted for structures and 3×3 shifted for energies, which are extrapolated from a Gaussian smearing of 0.2 eV. Each energy had a search for lower electronic states. rev-vdW-DF2's also tested for a magnet, and the other methods have spin only where it found one. Wavenumbers are with the slab held still, so by the reduced mass the stretch of a bond to one of its atoms is too low, by up to about half where that atom is much the lighter. Reactants and products are each at their lowest found, and apart, from runs that aren't among those timed here. Free molecules and solids were relaxed in rev-vdW-DF2 too, in cells and meshes of their own, and each method has one cutoff for them and the slab. Atoms count as bonded within 1.22 times the sum of their covalent radii plus 0.1 Å, and hollows of different stacking aren't told apart.", "search": "The learned potential PET-MAD began 18 scans and 40 guesses with the bonds half made, and refined the lowest, which it also tried at 24 other places. Another learned potential climbed from 32 copies of the lowest tops. DFT tried 2 of the lowest paths, and a lower one may exist. Moves between sites and conformers are taken to be faster than the step. One calculator jumped between all these structures, which is the likely cause of any warning on its trajectory's energy.", "known_errors": ["Against 15 barriers of small molecules on Ru, Rh, Ir and NiAl, derived from measurements (three are those of functionals that match molecular beams, one of them RPBE), the mean absolute error was 0.41 eV (46% of the mean size) in rev-vdW-DF2, 0.50 (55%) in r²SCAN+rVV10, 0.35 (39%) in optB88-vdW and 0.16 (18%) in RPBE. On average rev-vdW-DF2 put the 7 from the gas 0.56 eV (77%) too low, the 5 splittings on the surface 0.29 eV (31%) too low and the 3 recombinations 0.28 eV (22%) too high. In rev-vdW-DF2, 29 differences between them of over 0.2 eV (0.87 on average) were 58% off, and 86% had the right sign. So rev-vdW-DF2 missed our pass mark (0.2 eV and 25%, with differences under 50% off and 85% right in sign). RPBE met it. Trends between faces are barely tested. No measured case had a halogen, a precursor or a large ligand, or was on Mo or a silicide.", "A random 162 steps were searched again on PET-MAD alone, about three times as hard and from another seed. In rev-vdW-DF2 its top was over 0.1 eV lower (about 14% of a typical barrier) in 24, and that much higher in 11. Only 10 of the lower ones were converged saddles that lead to the products, and those were at most 0.5 eV lower.", "As a test of the program alone, VASP made r²SCAN+rVV10 single points on the same structures for 1099 steps of smaller fragments without spin. Its barriers differed from our DFT code's by a mean 0.004 eV (0.6% of their mean size), and by at most 0.03."], "outcome": "The top is a saddle that was converged on DFT's forces, with a negative curvature along its mode. DFT relaxations from its two sides gave the structures before and after it. Those could stop at 0.05 eV/Å, so either may be a shelf and no true minimum.", "top_above_the_reactants_eV": {"rev-vdW-DF2": 1.0, "r²SCAN+rVV10": 0.94, "optB88-vdW": 1.06, "RPBE": 1.05, "range": "0.12 eV, 12% of their mean size (0.12 eV without RPBE)"}, "top_above_the_free_molecule_eV": {"rev-vdW-DF2": -2.07, "r²SCAN+rVV10": -2.13, "optB88-vdW": -2.19, "RPBE": -0.84, "range": "1.35 eV, 75% of their mean size (0.12 eV without RPBE)", "signs": "agree"}, "reaction_energy_eV": {"rev-vdW-DF2": 0.19, "r²SCAN+rVV10": 0.15, "optB88-vdW": 0.14, "RPBE": 0.13, "range": "0.06 eV, 39% of their mean size (0.05 eV without RPBE)", "signs": "agree"}, "rates": {"about": "By transition-state theory, at kT/h over the highest in free energy of the top and the two sides, with no tunnelling, diffusion or count of equivalent paths. Where two fragments meet, a constant is per site, and is to be multiplied by both coverages. The adsorbate's atoms vibrate harmonically on a rigid slab, with imaginary modes and those under 50 cm⁻¹ raised to that, which understates the entropy of what is loosely bound.", "°C": [200, 300, 400], "forward": {"rev-vdW-DF2_zero_point_change_to_the_top_eV": -0.17, "rev-vdW-DF2_prefactor_over_the_top_at_300_°C_per_s": "1.2e+13", "log10_rate_constant_per_s": {"rev-vdW-DF2": [4.1, 5.7, 6.9], "r²SCAN+rVV10": [4.7, 6.2, 7.3], "optB88-vdW": [3.4, 5.2, 6.4], "RPBE": [3.5, 5.3, 6.5], "range": [1.3, 1.0, 0.9], "range_without_RPBE": [1.3, 1.0, 0.9]}}, "backward": {"rev-vdW-DF2_zero_point_change_to_the_top_eV": -0.06, "rev-vdW-DF2_prefactor_over_the_top_at_300_°C_per_s": "4.6e+12", "log10_rate_constant_per_s": {"rev-vdW-DF2": [4.7, 6.1, 7.1], "r²SCAN+rVV10": [4.8, 6.2, 7.2], "optB88-vdW": [3.5, 5.1, 6.3], "RPBE": [3.5, 5.1, 6.3], "range": [1.3, 1.1, 0.9], "range_without_RPBE": [1.3, 1.1, 0.9]}}, "from_the_gas": {"about": "Of an ideal gas that is trapped at every collision, and then either leaves or takes this step, on 15 sites a nm².", "collisions_per_site_and_s_at_10_Pa": [10000.0, 9200.0, 8500.0], "log10_chance_per_collision": {"rev-vdW-DF2": [0.0, 0.0, 0.0], "r²SCAN+rVV10": [0.0, 0.0, 0.0], "optB88-vdW": [0.0, 0.0, 0.0], "RPBE": [0.0, 0.0, -0.1], "range": [0.0, 0.0, 0.1], "range_without_RPBE": [0.0, 0.0, 0.0]}}}, "in_rev-vdW-DF2": {"apart": {"CH2CCHCCH*": "C to 1 Al (×4)", "CH2CCHCC*": "C to 2 Al; C to 1 Al (×3)", "H*": "H to 1 Al"}, "along_the_path": {"before": {"eV_against_the_top_on_the_structures_mesh": -1.03, "parting_C1–H2_Å": 1.11, "bonded": "C to 1 Al (×4)"}, "top": {"eV_against_the_top_on_the_structures_mesh": 0.0, "parting_C1–H2_Å": 1.57, "bonded": "C to 2 Al; H to 1 Cu; C to 1 Al (×3)"}, "after": {"eV_against_the_top_on_the_structures_mesh": -0.59, "parting_C1–H2_Å": 2.84, "bonded": "C to 2 Al; H to 1 Al and 1 Cu; C to 1 Al (×3)"}}, "at_the_top": {"bonds_to_the_slab_Å": {"C1–Al(s)": [1.96, 2.54], "H2–Cu(s)": [1.68], "C3–Al(s)": [2.13], "C6–Al(s)": [2.03], "C7–Al(s)": [2.08]}, "own_bonds_Å": {"C1–C3": 1.29, "C3–C4": 1.43, "C4–H5": 1.1, "C4–C6": 1.38, "C6–C7": 1.47, "C7–H8": 1.1, "C7–H9": 1.1}, "bader_charge_e": -2.59, "bader_charges_e": {"C1": -0.73, "H2": -0.13, "C3": -0.55, "C4": -0.03, "H5": 0.02, "C6": -0.61, "C7": -0.56, "H8": -0.01, "H9": 0.0}, "work_function_eV": {"clean": 4.09, "with_it": 4.44}, "d_band_centre_of_the_bonded_atoms_when_clean_eV": -3.45, "largest_move_of_a_slab_atom_Å": 0.52, "wavenumbers_cm-1": "783i 142 190 228 248 297 323 362 425 474 483 562 641 660 814 912 978 1066 1073 1104 1261 1372 1403 1730 2914 2973 2978", "structure_Å": "C1 0.00 0.00 1.46; H2 -0.11 -1.57 1.36; C3 1.13 0.37 1.97; C4 2.41 -0.09 2.40; H5 2.98 0.55 3.08; C6 3.02 -1.19 1.82; C7 4.45 -1.41 2.03; H8 4.76 -2.47 2.07; H9 4.88 -0.86 2.89; Al(s) 1.73 1.35 0.18; Al(s) -1.45 -0.11 0.15; Cu(s) -0.39 -2.48 -0.02; Al(s) 2.13 -2.17 0.28; Al(s) 5.26 -0.74 0.24"}}, "notes": ["No barrier was sought between the gas and its adsorbed state."], "run_times": ["a search for a fragment's poses with the learned potential PET-MAD (124 atoms): 752 s on 16 vCPUs (AMD EPYC).", "a search for a step's saddles with the learned potential PET-MAD (124 atoms): 1,541 s on 16 vCPUs (AMD EPYC).", "rev-vdW-DF2 search for a saddle and its ends in our DFT code, with the learned potential PET-MAD choosing the steps (124 atoms): 1,088 s on 16 vCPUs (AMD EPYC).", "rev-vdW-DF2 relaxation of a slab in our DFT code (115 atoms): 109 s on 16 vCPUs (Intel Xeon).", "rev-vdW-DF2 single point on a slab in our DFT code, with a search for lower electronic states, 3 runs (115 to 124 atoms): 61 to 696 s each on 16 vCPUs (AMD EPYC, Intel Xeon).", "r²SCAN+rVV10 single point on a slab in our DFT code, with a search for lower electronic states, 2 runs (115 to 124 atoms): 171 to 262 s each on 16 vCPUs (AMD EPYC).", "optB88-vdW single point on a slab in our DFT code, with a search for lower electronic states, 2 runs (115 to 124 atoms): 69 to 266 s each on 16 vCPUs (AMD EPYC, Intel Xeon).", "RPBE single point on a slab in our DFT code, with a search for lower electronic states, 2 runs (115 to 124 atoms): 43 to 96 s each on 16 vCPUs (AMD EPYC, Intel Xeon).", "searches for saddles and their ends with a learned potential, and not DFT (124 atoms): 26 s on one shared H100.", "rev-vdW-DF2 force constants of an adsorbate by finite differences in our DFT code, 2 runs (124 atoms): 670 to 2,003 s each on 16 vCPUs (Intel Xeon)."]}